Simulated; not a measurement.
{"formula": "Mg3Pt3Ga2", "space_group": "P6_3/mcm", "property": "optical response and colour of a metal", "method": {"name": "r²SCAN", "program": "dft", "known_error": "In our tests on 21 metals, its reflectance near 633 nm missed the measured one by 4 percentage points in the median, but by 19 to 28 in copper, TiN and AuAl₂, and in an earlier test by 38 in VN."}, "notes": ["The spectrum is that of independent particles, without local fields or spin–orbit coupling. The free electrons' damping isn't calculated, but taken as 0.1 eV. The transitions between bands are smeared by 0.1 eV, and their lifetimes, which would smooth peaks and dips, are left out.", "A reflectance is a flat surface's at normal incidence, and the colour is that of its mirror reflection in daylight. They and ε are means over polarisations. The film is free-standing and has that mean ε, and the sunlight is AM1.5G. The sphere is far smaller than the wavelength, and a value for a range is a mean over photon energy.", "The lowest plasmon is taken as the first energy at which ε₁ rises through zero with an ε₂ under 2, or under 5 if that zero is sharp. The strongest peak of energy loss can lie far higher. Over 8 eV ε₁ often grazes zero, so the plasmon can be many eV wide, and another zero could have counted. Its energy hasn't been tested against measurement."], "values": {"unscreened_plasma_energy_of_free_electrons_eV": 4.63, "least_unscreened_plasma_energy_over_polarisations_eV": 4.51, "polarisation_of_plasmon_and_onset": "none, as they are those of the mean ε", "lowest_plasmon_eV": 13.51, "interband_onset_eV": null, "reflectance_percent": {"450 nm": 62, "550 nm": 69, "633 nm": 78, "650 nm": 79}, "permittivity_at_633_nm": {"ε1": -18, "ε2": 13}, "interband_ε2": {"0.5 eV": 146, "0.75 eV": 75, "1 eV": 41, "1.25 eV": 41, "1.5 eV": 32, "2 eV": 12, "3 eV": 7.1, "5 eV": 6.1}, "plasmonic_quality_−ε1/ε2_at_633_nm": 1.4, "colour_CIELAB": {"L*": 87, "a*": 4, "b*": 7, "C*": 8}, "sunlight_absorbed_by_an_opaque_piece_percent": 26, "daylight_through_a_10_nm_film_percent": 31, "width_of_hyperbolic_range_eV": 0.0, "absorption_of_a_small_sphere_in_water_um2_per_um3": {"400 to 700 nm": 22, "700 to 1350 nm": 2.8}, "mean_interband_ε2_from_800_to_2500_nm": 59}, "structure": {"cell": {"a": 7.673, "c": 5.212}, "sites": [["Mg", "6g", 0.2487, 0, 0.25], ["Pt", "6g", 0.6, 0, 0.25], ["Ga", "4d", "1/3", "2/3", 0]], "relaxed_in": "r²SCAN", "starting_structure": "a calculated one from the Alexandria database"}, "ground_state": {"method": "r²SCAN", "program": "dft", "energy_above_hull_meV_per_atom": 115, "magnetic_order": "none"}, "notes_on_the_results": {"notes": ["The free electrons' plasma energy is 4.63 eV (4.5 across c and 4.9 along c). With the transitions between bands, the lowest plasmon lies at 13.51 eV, where the mean ε₁ rises through zero and ε₂, with the free electrons' part, is 1.6.", "The mean ε₂ of the transitions between bands is already over 1 at 0.3 eV, the lowest energy that is looked at, so no onset is given. A clear window, in which it stays under 1 just above the plasmon, is looked for only where the plasmon lies under 5 eV.", "At 633 nm, depending on the polarisation, it reflects 77% across c and 81% along c, a contrast of 4 points.", "The absorption of a small sphere of it in water has no strong, clear peak between 0.5 and 5 eV, but rises to 81 μm² per μm³ by 5 eV. The sphere's plasmon needs ε₁ near −3.5 and a small ε₂.", "From 4.57 eV to 4.81 eV, ε₁ is negative for one polarisation and positive for another. But to count as hyperbolic it has to be larger in size than ε₂ in both, and no such range is 0.05 eV wide. Within that stretch it comes nearest at 4.72 eV, where ε is −1.6 + 6.1i across c and 0.49 + 6.5i along c."]}, "run_times": {"this_property": ["r²SCAN single point with independent-particle optics (16 atoms, 324 k-points, 221 bands, k·p interpolation between the k-points): 3.7 min on 4 vCPUs (Intel Xeon)."]}}